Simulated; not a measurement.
{"material": "amorphous SiO₂/largely crystalline HfO₂ with an oxide layer of 75% Y and 25% Mo", "family": "dipole layers between amorphous silica and largely crystalline hafnia", "design": {"dopant": "Y", "codopant": "Mo", "share": 25}, "added_cations_1e14_per_cm2": {"Mo": 1.81, "Y": 5.44}, "method": "Learned potentials made this structure. NEP89 quenched the two films, and PET-MAD relaxed them, and then, with every mass set to 25 u, melted the middle of the stack at 5000 K, held it at 3200 K for 4.5 ps, cooled it to 1400 K in 9 ps and then to 100 K, and relaxed it. r²SCAN at 500 eV (PAW, Γ point, dipole correction) then relaxed it for up to 12 steps, towards 0.12 eV/Å. Atoms tagged 0 stayed where the potentials put them, and those tagged 2 moved as one body. The undoped stacks' and crystalline oxides' values were calculated beforehand in the DFT code, with the same PAW files. A threshold shift is the vacuum step of a blank, which is the same stack with a layer of HfO₂, less this stack's.", "check_against_measurements": "This method missed its check: for six elements, differences between mean shifts were 0.32 V off, where 0.25 was allowed and predicting no change gives 0.44. That supports a large change's direction, and not its size. The other quantities are unchecked. No measured shift was compared for Mo. Measured with Y alone, in other stacks: −0.14 V for 0.1 nm of its oxide, and −0.22 V for 0.7 nm (Zheng et al., IEEE Transactions on Electron Devices, 2022).", "limits": "There is no silicon channel, gate metal or fixed charge, and the layer was put at the interface by hand. The potentials have no explicit long-range electrostatics. PET-MAD's energies favour large dipoles more than r²SCAN's do, so it probably exaggerates differences between layers. The slab's free faces can set its gap. The melt's height is fixed by an assumed volume for each oxide, which the added thickness mostly repeats.", "note": "This is one small glass. Its step scatters from glass to glass by 0.6 to 1.2 V, depending on the layer, so only the mean of many is a prediction. A state's shares are as the DFT code divides it among the atoms, and another division would give other shares.", "zero_of_the_shifts": "The blank only adds HfO₂ to HfO₂, which should shift nothing, yet its vacuum step lies 0.26 ± 0.05 V from that of the stack with no layer, for an unknown cause. So the zero of these shifts is unsure by about that much, and those from the blank were mostly more negative than the measured ones.", "threshold_shift_of_all_cells_V": {"mean": -0.419, "standard_error": 0.08, "cells": 128, "mean_from_the_stack_with_no_layer": -0.154}, "r2SCAN": {"vacuum_step_hafnia_less_silica_eV": -1.957, "slab_gap_eV": 2.858, "highest_filled_state_shares": {"Si": 0.02, "O": 0.95, "Hf": 0.01, "Y": 0.01, "Mo": 0.0}, "lowest_empty_state_shares": {"Si": 0.01, "O": 0.41, "Hf": 0.02, "Y": 0.01, "Mo": 0.55}, "threshold_shift_V": 0.264, "largest_force_left_eV_per_angstrom": 0.116, "dopants": {"Mo": {"effective_coordination_number": 3.88, "oxygen_bond_angstrom": 1.764, "share_of_its_oxygens_on_Si": 0.12, "share_of_its_oxygens_on_Hf": 0.38}, "Y": {"effective_coordination_number": 5.08, "oxygen_bond_angstrom": 2.235, "share_of_its_oxygens_on_Si": 0.46, "share_of_its_oxygens_on_Hf": 0.5}}, "Si_O_Si_bridges": 41, "oxygens_on_one_Si": 14, "O_O_bonds": 0}, "structure_from_the_learned_potentials": {"cell_angstrom": [10.5, 10.5, 30.0], "elements": "Si O O O O O Si O O O O O Si Si O Si O O O Si O O O Si O Si Si Si O O Si Si O Si Si Si O O O Si Si O Si O O Si O O O O O Si O Si O O O O Si O Si O Si O O O O O O O O O O O O O O O Hf Hf O O O O O Hf Hf Hf Hf O O O O O O O Hf O Hf Hf O Hf O Hf Hf O O O O O Hf O O O O O O Hf O O O Hf O O Hf Hf O Hf O O Hf O Hf Hf O Hf O O O O O O Hf Hf O Y Y O Y O Y O Mo O O O Y Mo O O O O O O O Y O", "tags": "11011111001111111000010010000111011000100000100000101010101000101110011111122212122121211121221121222221222111211212211212111112221221221112221111111111111111111111111", "positions_angstrom": [[10.14, 2.794, 11.614], [2.956, 3.283, 14.537], [5.498, 1.942, 7.921], [3.213, 6.18, 13.229], [8.922, 2.203, 12.498], [3.434, 8.258, 9.664], [2.53, 6.929, 9.474], [1.223, 7.195, 19.082], [8.62, 5.064, 6.821], [3.021, 6.167, 8.127], [4.46, 1.422, 12.716], [9.777, 4.246, 11.016], [4.796, 8.486, 10.452], [7.36, 1.818, 12.333], [0.926, 2.839, 12.636], [5.619, 0.066, 16.645], [7.341, 5.112, 11.679], [2.45, 4.68, 5.918], [6.457, 4.384, 8.15], [3.416, 8.642, 6.382], [3.221, 0.674, 7.561], [8.322, 5.826, 9.359], [1.993, 8.897, 7.178], [6.089, 3.212, 7.099], [0.999, 4.953, 14.257], [8.752, 9.887, 7.443], [2.376, 6.126, 6.613], [6.188, 8.374, 7.933], [5.011, 3.895, 6.095], [3.869, 1.632, 10.036], [3.976, 6.001, 11.875], [3.832, 0.783, 11.404], [9.232, 0.253, 6.144], [8.744, 5.528, 10.923], [1.393, 3.418, 14.083], [0.744, 7.982, 7.705], [3.233, 3.182, 7.914], [9.786, 8.64, 7.616], [1.027, 7.471, 9.23], [7.53, 5.58, 7.937], [8.826, 3.444, 6.722], [0.48, 1.343, 7.761], [0.002, 1.269, 6.202], [3.533, 9.895, 5.352], [2.807, 5.95, 10.721], [3.462, 3.5, 6.314], [7.404, 2.807, 6.251], [4.726, 8.61, 7.316], [8.807, 0.345, 8.763], [3.287, 2.171, 5.408], [4.307, 7.963, 15.747], [3.953, 1.818, 8.463], [8.003, 4.941, 14.499], [2.821, 0.724, 5.955], [4.827, 4.602, 11.838], [9.991, 2.781, 5.795], [6.718, 2.62, 11.011], [9.069, 2.975, 8.264], [6.293, 3.936, 11.908], [6.768, 6.92, 7.515], [9.789, 1.638, 8.822], [0.836, 6.633, 6.775], [2.077, 9.765, 12.875], [7.237, 9.408, 7.269], [4.778, 9.924, 11.183], [10.378, 1.844, 10.312], [1.356, 8.536, 12.193], [3.229, 7.18, 5.701], [1.272, 0.677, 5.441], [6.505, 2.996, 13.332], [9.55, 7.288, 14.927], [6.111, 8.488, 9.532], [3.791, 7.373, 18.72], [8.847, 5.492, 20.864], [0.988, 0.247, 19.034], [9.971, 5.391, 24.599], [1.914, 5.396, 24.638], [7.482, 3.648, 22.83], [2.702, 9.268, 15.517], [0.766, 0.141, 24.219], [3.567, 9.336, 13.52], [10.009, 3.64, 22.642], [1.915, 8.89, 24.638], [1.835, 5.527, 17.138], [4.716, 5.402, 24.58], [10.125, 0.195, 20.522], [3.347, 8.895, 23.104], [9.935, 3.576, 20.556], [2.476, 5.404, 19.079], [3.531, 8.861, 20.934], [4.717, 1.902, 24.582], [0.778, 8.948, 20.764], [10.008, 7.142, 22.642], [4.757, 7.147, 22.621], [1.699, 8.976, 17.241], [6.077, 9.064, 20.529], [8.599, 5.398, 23.126], [6.373, 6.903, 19.199], [8.599, 1.898, 23.126], [0.767, 7.143, 24.22], [7.484, 7.15, 22.83], [6.007, 0.15, 24.214], [4.716, 8.9, 24.578], [2.162, 9.064, 19.21], [0.768, 3.642, 24.221], [2.228, 0.142, 22.82], [4.756, 3.646, 22.625], [3.547, 0.169, 18.999], [4.783, 5.389, 16.715], [3.62, 5.703, 20.815], [6.009, 3.649, 24.213], [8.622, 0.019, 18.917], [4.014, 0.297, 16.268], [7.156, 5.4, 24.643], [3.481, 1.73, 21.026], [2.231, 3.646, 22.823], [9.972, 8.899, 24.598], [7.582, 8.795, 19.271], [6.152, 0.101, 15.1], [1.918, 1.892, 24.638], [8.782, 8.826, 20.938], [6.009, 7.15, 24.21], [6.206, 1.47, 20.072], [9.545, 5.018, 16.937], [4.807, 7.299, 20.54], [5.242, 7.168, 17.243], [6.155, 9.3, 17.59], [3.348, 1.895, 23.106], [7.159, 1.902, 24.648], [7.48, 0.152, 22.832], [2.314, 1.844, 19.424], [7.156, 8.901, 24.644], [3.347, 5.397, 23.106], [4.814, 0.238, 20.568], [2.228, 7.145, 22.819], [8.598, 8.901, 23.124], [9.111, 7.413, 18.77], [8.418, 3.538, 19.07], [0.79, 2.046, 20.757], [4.755, 0.148, 22.625], [9.976, 1.892, 24.594], [10.007, 0.139, 22.639], [10.28, 7.127, 20.521], [7.567, 1.734, 18.764], [7.269, 6.706, 16.678], [3.073, 5.671, 15.317], [7.975, 5.558, 18.59], [1.702, 7.489, 15.106], [5.75, 9.354, 13.354], [1.451, 10.292, 14.287], [0.63, 6.824, 13.108], [6.18, 1.442, 17.321], [7.914, 6.566, 14.945], [2.311, 0.374, 11.696], [8.687, 2.264, 16.78], [6.808, 7.46, 13.915], [4.789, 2.057, 14.643], [10.075, 3.289, 16.796], [0.794, 5.07, 20.215], [7.102, 0.29, 12.52], [9.426, 6.677, 11.772], [4.958, 7.322, 11.584], [0.435, 2.884, 18.272], [2.996, 3.544, 18.78], [0.512, 2.713, 15.354], [0.463, 7.147, 16.862], [8.798, 1.804, 20.934]]}, "structure_after_r2SCAN": {"cell_angstrom": [10.5, 10.5, 30.0], "elements": "Si O O O O O Si O O O O O Si Si O Si O O O Si O O O Si O Si Si Si O O Si Si O Si Si Si O O O Si Si O Si O O Si O O O O O Si O Si O O O O Si O Si O Si O O O O O O O O O O O O O O O Hf Hf O O O O O Hf Hf Hf Hf O O O O O O O Hf O Hf Hf O Hf O Hf Hf O O O O O Hf O O O O O O Hf O O O Hf O O Hf Hf O Hf O O Hf O Hf Hf O Hf O O O O O O Hf Hf O Y Y O Y O Y O Mo O O O Y Mo O O O O O O O Y O", "tags": "11011111001111111000010010000111011000100000100000101010101000101110011111122212122121211121221121222221222111211212211212111112221221221112221111111111111111111111111", "positions_angstrom": [[9.982, 2.84, 11.61], [2.557, 3.398, 14.662], [5.498, 1.942, 7.921], [3.586, 6.074, 13.436], [8.756, 2.186, 12.441], [3.413, 8.24, 9.655], [2.507, 6.906, 9.496], [0.514, 7.592, 19.141], [8.62, 5.064, 6.821], [3.021, 6.167, 8.127], [4.235, 1.373, 12.74], [9.63, 4.32, 11.08], [4.768, 8.462, 10.452], [7.198, 1.779, 12.333], [0.72, 2.918, 12.676], [5.07, 0.362, 16.682], [7.148, 5.028, 11.594], [2.45, 4.68, 5.918], [6.457, 4.384, 8.15], [3.416, 8.642, 6.382], [3.221, 0.674, 7.561], [8.287, 5.843, 9.346], [1.993, 8.897, 7.178], [6.089, 3.212, 7.099], [0.871, 5.257, 13.984], [8.752, 9.887, 7.443], [2.376, 6.126, 6.613], [6.188, 8.374, 7.933], [5.011, 3.895, 6.095], [3.843, 1.623, 10.034], [3.96, 5.972, 11.92], [3.684, 0.753, 11.37], [9.232, 0.253, 6.144], [8.543, 5.537, 10.918], [1.072, 3.667, 14.065], [0.744, 7.982, 7.705], [3.233, 3.182, 7.914], [9.786, 8.64, 7.616], [1.01, 7.453, 9.227], [7.53, 5.58, 7.937], [8.826, 3.444, 6.722], [0.48, 1.343, 7.761], [0.002, 1.269, 6.202], [3.533, 9.895, 5.352], [2.723, 6.02, 10.833], [3.462, 3.5, 6.314], [7.404, 2.807, 6.251], [4.726, 8.61, 7.316], [8.807, 0.345, 8.763], [3.287, 2.171, 5.408], [3.703, 8.194, 15.868], [3.953, 1.818, 8.463], [7.199, 5.051, 14.79], [2.821, 0.724, 5.955], [4.658, 4.504, 11.652], [9.991, 2.781, 5.795], [6.56, 2.501, 10.966], [9.069, 2.975, 8.264], [6.111, 3.847, 11.796], [6.768, 6.92, 7.515], [9.789, 1.638, 8.822], [0.836, 6.633, 6.775], [1.773, 9.842, 12.789], [7.237, 9.408, 7.269], [4.64, 9.89, 11.223], [10.321, 1.911, 10.322], [1.037, 8.594, 12.161], [3.229, 7.18, 5.701], [1.272, 0.677, 5.441], [6.316, 2.982, 13.259], [8.997, 7.344, 15.007], [6.083, 8.533, 9.534], [3.099, 7.771, 18.829], [8.097, 5.889, 20.974], [0.25, 0.612, 19.101], [9.178, 5.814, 24.699], [1.121, 5.82, 24.739], [6.689, 4.071, 22.931], [2.178, 9.552, 15.512], [-0.027, 0.564, 24.319], [3.183, 9.4, 13.558], [9.215, 4.063, 22.742], [1.122, 9.313, 24.739], [1.274, 5.886, 17.195], [3.922, 5.826, 24.68], [9.388, 0.598, 20.612], [2.553, 9.318, 23.204], [9.173, 3.985, 20.695], [1.781, 5.792, 19.172], [2.765, 9.289, 21.021], [3.924, 2.325, 24.682], [0.03, 9.34, 20.832], [9.215, 7.565, 22.743], [3.964, 7.57, 22.722], [1.124, 9.337, 17.243], [5.31, 9.485, 20.614], [7.806, 5.821, 23.227], [5.681, 7.276, 19.375], [7.805, 2.321, 23.226], [-0.027, 7.566, 24.321], [6.691, 7.573, 22.931], [5.214, 0.574, 24.314], [3.922, 9.323, 24.678], [1.44, 9.467, 19.256], [-0.026, 4.065, 24.321], [1.435, 0.566, 22.921], [3.962, 4.069, 22.726], [2.836, 0.578, 19.051], [4.211, 5.708, 16.954], [2.842, 6.143, 20.939], [5.215, 4.072, 24.314], [7.902, 0.407, 19.034], [3.493, 0.55, 16.241], [6.362, 5.823, 24.743], [2.688, 2.11, 21.116], [1.437, 4.069, 22.924], [9.178, 9.322, 24.698], [6.858, 9.174, 19.407], [5.699, 0.324, 15.179], [1.124, 2.315, 24.738], [8.029, 9.247, 21.067], [5.215, 7.573, 24.311], [5.451, 1.868, 20.046], [8.93, 5.39, 17.035], [4.056, 7.728, 20.655], [4.605, 7.497, 17.418], [5.54, 9.636, 17.696], [2.554, 2.318, 23.207], [6.365, 2.325, 24.749], [6.687, 0.575, 22.932], [1.59, 2.243, 19.457], [6.362, 9.324, 24.744], [2.553, 5.82, 23.206], [4.06, 0.669, 20.653], [1.434, 7.568, 22.919], [7.805, 9.324, 23.225], [8.389, 7.804, 18.918], [7.791, 3.891, 19.118], [0.017, 2.466, 20.745], [3.962, 0.571, 22.725], [9.182, 2.315, 24.695], [9.213, 0.562, 22.74], [9.566, 7.527, 20.609], [6.883, 2.114, 18.804], [6.649, 7.067, 16.83], [2.652, 6.013, 15.346], [7.296, 5.925, 18.725], [1.18, 7.756, 15.117], [5.381, 9.54, 13.44], [1.063, 10.49, 14.117], [0.016, 7.127, 13.193], [5.592, 1.783, 17.295], [7.32, 6.704, 15.152], [2.145, 0.361, 11.566], [8.133, 2.606, 16.817], [6.326, 7.616, 14.058], [4.459, 2.298, 14.581], [9.491, 3.67, 16.761], [0.026, 5.455, 20.234], [6.933, 0.273, 12.64], [9.012, 6.776, 11.775], [4.933, 7.281, 11.553], [-0.034, 3.2, 18.117], [2.358, 3.951, 18.961], [-0.083, 3.25, 15.249], [-0.086, 7.472, 16.893], [8.037, 2.211, 21.052]]}, "run_times": ["melt and quench of 2 cells with the learned potential PET-MAD, 64 runs (167 atoms): 3,238 to 5,527 s each on 4 vCPUs (AMD EPYC, Intel Xeon).", "r²SCAN relaxation, 128 runs (167 atoms): 131 to 953 s each on 16 vCPUs (AMD EPYC, Intel Xeon).", "HSE06 single point, 4 runs (167 atoms): 482 to 805 s each on 16 vCPUs (AMD EPYC, Intel Xeon)."]}